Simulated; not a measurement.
{"formula": "SrPtBr4", "space_group": "I-4m2", "property": "effective masses", "method": {"name": "r²SCAN+rVV10 without spin–orbit coupling or phonons, as the bare bands' conductivity masses, averaged over each edge's carriers at 300 K", "program": "The DFT code and BoltzTraP2 26.3.1", "known_error": "In our tests against HSE06 with spin–orbit coupling, r²SCAN's mean masses were 8% off for the electrons of 12 semiconductors and 13% off for the holes of nine, which were mostly too light."}, "notes": ["A carrier's mass is the harmonic mean over directions.", "The distance to the next band is the least at one k-point, among the states within 0.1 eV of the edge.", "Spin–orbit coupling on its heavy atoms can change the masses markedly.", "Coordinates of k are in the reciprocal axes of the conventional cell.", "The remaining notes are on the crystal's structure and ground state.", "In our tests on compounds of Rh, Ir, Pd, Pt or Au with oxygen or a halogen, the gap in r²SCAN+rVV10 was typically 30 to 50% narrower than HSE06's, which may itself be too wide.", "With spin–orbit coupling a gap in r²SCAN+rVV10 is usually too narrow, so it needn't be nearer the real one than the gap without."], "structure": {"cell": {"a": 7.141, "c": 7.608}, "sites": [["Sr", "2a", 0, 0, 0], ["Pt", "2c", 0, 0.5, 0.25], ["Br", "8h", 0.2418, 0.7418, 0.25]], "relaxed_in": "r²SCAN+rVV10", "starting_structure": "a calculated one from the Alexandria database"}, "values": {"electron_mass_mₑ": 0.66, "electron_masses_by_direction_mₑ": {"in the ab plane": 0.46, "along c": 5.4}, "electron_density_of_states_mass_mₑ": 1.5, "effective_density_of_conduction_states_at_300_K_per_cm3": 4.6e+19, "conduction_bottom_at": "zone-boundary point k = (0.5, 0.5, 0.5)", "distance_to_the_next_conduction_band_eV": 3.33, "hole_mass_mₑ": 2.6, "hole_masses_by_direction_mₑ": {"in the ab plane": 8.1, "along c": 1.1}, "hole_density_of_states_mass_mₑ": 8.2, "effective_density_of_valence_states_at_300_K_per_cm3": 5.9e+20, "valence_top_at": "zone-boundary point k = (0.5, 0.5, 0)", "distance_to_the_next_valence_band_eV": 0.0}, "ground_state": {"method": "r²SCAN+rVV10", "program": "dft", "energy_above_hull_meV_per_atom": 88, "magnetic_order": "none"}, "run_times": {"this_property": ["r²SCAN+rVV10 single point with band energies, 2 runs (6 atoms, 75 k-points): 12 s (bands at 36 k-points) and 26 s (bands at 62 k-points) on 4 vCPUs (Intel Xeon).", "r²SCAN+rVV10 single point with band energies, 4 runs (6 atoms, 75 k-points): from 11 s (bands at 175 k-points) to 23 s (bands at 248 k-points) on 16 vCPUs (Intel Xeon), summing to 69 s.", "BoltzTraP2, band interpolation and Boltzmann transport (6 atoms, 4 bands, 485 irreducible k-points): 12 s on 4 vCPUs (Intel Xeon).", "Together these used 22 vCPU-minutes."]}}